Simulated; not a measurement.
{"formula": "ScNiSn2", "space_group": "Cmcm", "property": "Mössbauer parameters", "of": {"nucleus": "119Sn"}, "method": {"name": "r²SCAN", "program": "dft", "known_error": "In our tests its isomer shifts missed 27 measured ones by 0.12 mm/s on average, and its splittings were typically a quarter off, and too large for tin(II)."}, "notes": ["The parameters are for atoms at rest. Velocities are for the γ ray of 23.87 keV. The splitting has the sign of eQVzz, for the excited level's tabulated quadrupole moment Q of −132 mb (Stone, IAEA, INDC(NDS)-0833, 2021).", "The isomer shift is against CaSnO₃ or SnO₂, from the density at the nucleus by a straight line that is fitted to the measured shifts of 27 sites. How well it ranks similar crystals hasn't been tested.", "Spin–orbit coupling is left out, which can move the gradients at and beside Sn. In our tests it moved some heavy elements' by next to nothing, and Bi's in Bi₂Se₃ by over half.", "The remaining notes are on the crystal's structure and ground state.", "r²SCAN puts grey tin, the reference for Sn, about 0.1 eV per atom too far below white tin, the metal (against the real difference in Mehl et al., arXiv:2010.07168). So a metal's formation energy can be about 0.1 eV too high for each Sn atom, as our fit to measured intermetallics also finds, with a wide scatter. That changes its energy above the hull only where elemental Sn is a competing phase."], "structure": {"cell": {"a": 4.131, "b": 10.841, "c": 6.965}, "sites": [["Sc", "4c", 0, 0.0674, 0.25], ["Ni", "4c", 0, 0.8079, 0.25], ["Sn", "8f", 0, 0.3617, 0.0364]], "relaxed_in": "r²SCAN", "starting_structure": "a calculated one from the Alexandria database"}, "values": {"sites": {"Sn": {"isomer_shift_mm_per_s": 1.89, "quadrupole_splitting_mm_per_s": -1.38, "Vzz_1e21_V_per_m2": 15.8, "asymmetry": 0.57, "Vzz_axis": "at 81° to its shortest bond (to Ni)"}}}, "ground_state": {"method": "r²SCAN", "program": "dft", "energy_above_hull_meV_per_atom": 82, "magnetic_order": "none"}, "notes_on_the_results": {"notes": ["By Löwdin's projections, Sn's valence shell holds 1.44 s and 2.99 p electrons, of which the p orbital along the axis of Vzz holds 0.88 electrons, and the two across it 1.06 each on average. These counts move charge from anions to cations, so they compare only between sites with like neighbours, and to about 0.03 electron. In our tests an imbalance of under 0.2 electron followed the gradient poorly. In a few test crystals an s electron was worth about +3.6 mm/s of shift, and a p electron −0.4."]}, "run_times": {"this_property": ["r²SCAN single point with electric field gradients, 2 runs (8 atoms): 17 s (1,344 k-points) and 30 s (2,700 k-points) on 16 vCPUs (Intel Xeon).", "r²SCAN single point (8 atoms, 576 k-points): 52 s on 4 vCPUs (Intel Xeon).", "Together these used 16 vCPU-minutes."]}}